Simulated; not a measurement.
{"formula": "TaRu3", "space_group": "R-3m", "property": "optical response and colour of a metal", "method": {"name": "r²SCAN", "program": "dft", "known_error": "In our tests on 21 metals, its reflectance near 633 nm missed the measured one by 4 percentage points in the median, but by 19 to 28 in copper, TiN and AuAl₂, and in an earlier test by 38 in VN."}, "notes": ["The spectrum is that of independent particles, without local fields or spin–orbit coupling. The free electrons' damping isn't calculated, but taken as 0.1 eV. The transitions between bands are smeared by 0.1 eV, and their lifetimes, which would smooth peaks and dips, are left out.", "A reflectance is a flat surface's at normal incidence, and the colour is that of its mirror reflection in daylight. They and ε are means over polarisations. The film is free-standing and has that mean ε, and the sunlight is AM1.5G. The sphere is far smaller than the wavelength, and a value for a range is a mean over photon energy. The dip is the lowest clear local minimum from 390 to 750 nm, and its place is only rough.", "The lowest plasmon is taken as the first energy at which ε₁ rises through zero with an ε₂ under 2, or under 5 if that zero is sharp. The strongest peak of energy loss can lie far higher. Over 8 eV ε₁ often grazes zero, so the plasmon can be many eV wide, and another zero could have counted. Its energy hasn't been tested against measurement."], "values": {"unscreened_plasma_energy_of_free_electrons_eV": 4.32, "least_unscreened_plasma_energy_over_polarisations_eV": 4.25, "polarisation_of_plasmon_and_onset": "none, as they are those of the mean ε", "lowest_plasmon_eV": 11.06, "interband_onset_eV": null, "reflectance_percent": {"450 nm": 60, "550 nm": 61, "633 nm": 63, "650 nm": 63}, "permittivity_at_633_nm": {"ε1": -2.4, "ε2": 32}, "dip_in_reflectance": {"wavelength_nm": 480, "reflectance_percent": 60}, "interband_ε2": {"0.5 eV": 139, "0.75 eV": 98, "1 eV": 74, "1.25 eV": 54, "1.5 eV": 41, "2 eV": 31, "3 eV": 30, "5 eV": 12}, "plasmonic_quality_−ε1/ε2_at_633_nm": 0.08, "colour_CIELAB": {"L*": 82, "a*": 1, "b*": 1, "C*": 1}, "sunlight_absorbed_by_an_opaque_piece_percent": 32, "daylight_through_a_10_nm_film_percent": 13, "width_of_hyperbolic_range_eV": 0.0, "absorption_of_a_small_sphere_in_water_um2_per_um3": {"400 to 700 nm": 8.6, "700 to 1350 nm": 2.9}, "mean_interband_ε2_from_800_to_2500_nm": 77}, "structure": {"cell": {"a": 5.517, "c": 19.825}, "sites": [["Ta", "3a", 0, 0, 0], ["Ta", "6c", 0, 0, 0.2252], ["Ru", "9e", 0.5, 0, 0], ["Ru", "18h", 0.1665, 0.8335, 0.1124]], "relaxed_in": "r²SCAN", "starting_structure": "a calculated one from the Alexandria database"}, "ground_state": {"method": "r²SCAN", "program": "dft", "energy_above_hull_meV_per_atom": 67, "magnetic_order": "none"}, "notes_on_the_results": {"notes": ["The free electrons' plasma energy is 4.32 eV (4.4 across c and 4.2 along c). The mean ε₁ first rises through zero at 2.56 eV, but with an ε₂ of 29 that is too damped to count as a plasmon. The lowest zero that is sharp, or has little loss, is the plasmon at 11.06 eV.", "The mean ε₂ of the transitions between bands is already over 1 at 0.3 eV, the lowest energy that is looked at, so no onset is given. A clear window, in which it stays under 1 just above the plasmon, is looked for only where the plasmon lies under 5 eV.", "At 633 nm, by axis, ε is 0.40 + 35i across c and −8.1 + 26i along c.", "The absorption of a small sphere of it in water has no strong, clear peak between 0.5 and 5 eV, but rises to 36 μm² per μm³ by 5 eV. The sphere's plasmon needs ε₁ near −3.5 and a small ε₂.", "From 2.33 eV to 2.85 eV, ε₁ is negative for one polarisation and positive for another, and that is the widest of several such stretches. But to count as hyperbolic it has to be larger in size than ε₂ in both, and no such range is 0.05 eV wide. Within that stretch it comes nearest at 2.48 eV, where ε is −2.8 + 31i across c and 3.8 + 25i along c."]}, "run_times": {"this_property": ["r²SCAN single point with independent-particle optics (12 atoms, 432 k-points, 114 empty bands): 23 min on 4 vCPUs (AMD EPYC)."]}}